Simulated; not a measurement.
{"property": "core-level binding energies and their shifts (XPS)", "surface": "bare bixbyite In₂O₃(111)", "species": "HBr (hydrogen bromide), after a reaction on the surface. It is split into Br (bonded to the surface's In) and H (bonded to the surface's O). Within the adsorbate 1 Br–H bond opened.", "structure_from": "r²SCAN+rVV10 in our DFT code relaxed it, after a search with a learned potential. That search was for the whole adsorbate and met this product on the way, so other products may lie lower, and the barrier to it wasn't calculated. In that functional it lies at -3.06 eV from the clean slab and the free adsorbate.", "series": ["Core levels of the products of the adsorption of the hydrides of Ge, As, Se and Br on bare bixbyite In₂O₃(111), changing the element", "Core levels of the products of the adsorption of the hydrogen halides on bare bixbyite In₂O₃(111), changing the halogen", "Core levels of the products of the adsorption of HBr on bare oxides, changing the oxide", "Core levels of the products of the adsorption of HBr on bixbyite In₂O₃(111), changing how the surface is ended"], "slab": "The slab was cut from the bulk crystal, with 3 trilayers, of which the lowest is held. Its back is bare and relaxed. Here its cell has 72 O, 48 In, Br and H in all, on 1.78 nm², which makes 0.56 of the added species per nm².", "definition": "A binding energy is the energy that takes one electron out of that atom's core shell, with the other electrons relaxed and the nuclei held, as in the main line of an X-ray photoelectron spectrum (XPS). It counts from the clean face's vacuum level, with the substrate's own lines held where they are on the clean face, as spectra are aligned in practice. A measured spectrum counts from the sample's Fermi level, and so lies several eV lower, so it's the distances between the lines here, the substrate's included, that compare with one. A shift is this line less the other, so that a positive one is a higher binding energy. Its initial-state part is the change in the depth of the shell's Kohn–Sham level without a hole, and its final-state part is the rest, which is negative where the hole is better screened. Satellites, multiplets and vibrations are left out.", "method": "Plane-wave PAW DFT in VASP 6.6.1, in r²SCAN, HSE06 and PBEsol, all on that one structure, with a cutoff of 450 eV, real-space projectors, Gaussian smearing of 0.05 eV, the Γ point, and the Coulomb kernel cut off across the vacuum. The PAW files are O, In_d, Br_GW and H. Each energy is the difference of two self-consistent total energies, with and without the hole (ΔSCF). The hole is spherical and has no spin, and the rest of the core is frozen. The runs have no spin. The electron leaves the slab. Our own classical correction turns the thin slab, with a hole in every cell, into a thick solid with one hole. It treats the hole as a charge in a layered dielectric (after Komsa and Pasquarello, Phys. Rev. Lett. 110, 095505, 2013), whose permittivity is the slab's own answer to a field in r²SCAN. With a hole the bands' fillings are held, with few or no empty bands, so VASP's warnings of too few bands and of their order are expected. The energy is minimised until a step gains under 3 meV, or for at most 16 steps (twice, if those still gain over 30), in PBEsol from the ground state's orbitals, and then in each other functional from the last one's. That aims at the state which grows out of the ground state, though where the hole pulls an empty level down, electrons can drift into it. Charges are Bader's, from critic2, and count the hole's own. They're only a rough guide to a shift, since a hole makes its atom's basin swell, and the border between two atoms of one element moves easily. So a species' gain of Bader electrons overstates what the hole draws from the slab, most of all where its atom is bonded to the surface. A bond here is a distance within about 0.4 Å of the sum of two covalent radii.", "scale": "The calculation gives only differences, so each functional is made to match one measured line of each element, which no shift depends on: Br 3d5/2 at 77.36 eV in HBr gas (as given by Beach, 1985); In 3d5/2 at 443.9 eV from the Fermi level in indium (as given by the X-Ray Data Booklet), with HSE06 made to match r²SCAN on InMe3 gas instead; O 1s at 539.9 eV in H2O gas (as given by Ozaki et al., 2016). ", "known_errors": "Our lab check was on OH, water and small molecules on oxides, half of them on TiO₂. r²SCAN missed 14 measured shifts between two lines of one element in one sample by 0.30 eV on average, or 11% of their mean size (HSE06 by 0.31 eV and PBEsol by 0.29 eV), and by 1.1 at most, and had the right sign in 14 of the 14 of 0.2 eV or more. It missed 4 distances between lines of unlike elements by 0.34 eV on average, or 0.16% (HSE06 by 0.26 eV and PBEsol by 0.53 eV), and by 0.5 at most. That met our own marks. It had no case like this one, with such a species on this sort of substrate, so these values' errors may be larger. The scale of In is set in a metallic crystal, and carries over to other materials less well. On such scales r²SCAN's binding energies of gases were off from measurements by -0.1 to +0.1 eV for Sn, -1.2 to -0.3 eV for Ti, -1.1 to -0.3 eV for Cr, +0.3 to +0.4 eV for Fe and +0.2 to +0.9 eV for Co (at most 0.3%), and no other element was tested. A distance between such a line and another element's has that error too, and shifts between like compounds should be surer. On the molecules by which we chose the PAW files, r²SCAN's shifts differed on average from those of all-electron PySCF, whose whole core relaxes, by 0.08 eV for Br (3%; 4 molecules; 0.01 eV in the final-state part alone), 0.04 eV for In (2%; 3 molecules; 0.08 eV in the final-state part alone) and 0.03 eV for O (2%; 8 molecules; 0.05 eV in the final-state part alone). In tests on a few insulators and semiconductors, a line moved by 0.03 eV on average and 0.16 at most with the holes twice as far apart, at the same coverage (21 holes, in PBEsol); by 0.03 eV on average and 0.10 at most with a thicker slab (9 holes, in PBEsol); by 0.01 eV on average and 0.08 at most with a finer k-mesh (15 holes, in PBEsol); by 0.03 eV on average and 0.13 at most with a cutoff of 600 eV and exact projectors (9 holes, in r²SCAN). Between our thin slabs of one compound, the distance of the substrate's own lines from each other varies by up to about 0.4 eV (0.7 in SrTiO₃). No shift of a surface species from a free molecule was checked against measurements, and such a one also has the error of the face's vacuum level. The lines are for this coverage, and include the field of the species in the other cells. In three PBEsol tests outside metals, a quarter of the coverage moved a line by 0.14 to 0.37 eV, or 14 to 27% of the species' change to the vacuum level. A line also depends on its structure: bonds 0.02 Å shorter moved one molecule's Hf 4f by 0.22 eV.", "substrate": {"about": "Its own lines are of a hole on one atom near the clean slab's middle, which is only 4 Å under its outermost atoms, moved by their initial-state shifts to the mean of that element's atoms there.", "binding_energy_eV": {"In 3d5/2": {"r²SCAN": 449.37, "HSE06": 449.38, "PBEsol": 449.3}, "O 1s": {"r²SCAN": 534.94, "HSE06": 534.9, "PBEsol": 535.11}}, "standard_deviation_of_those_atoms'_levels_in_r²SCAN_eV": {"In": 0.1, "O": 0.14}, "electronic_permittivity_in_the_slab's_middle_in_r²SCAN": 4.5, "change_of_the_vacuum_level_from_the_clean_face's_in_r²SCAN_eV": -0.04}, "lines": [{"line": "Br 3d5/2", "atom": "Br1", "which_is": "Br, bonded to 2 In of the surface", "atoms_like_it_with_itself": 1, "bond_lengths_ang": {"surface In": [2.81, 2.96]}, "height_over_the_clean_face's_outermost_heavy_atom_ang": 1.0, "binding_energy_eV": {"r²SCAN": 74.03, "HSE06": 74.02, "PBEsol": 74.06}, "shifts": [{"from": "free HBr's Br bonded to H", "eV": {"r²SCAN": -3.33, "HSE06": -3.34, "PBEsol": -3.3}, "initial-state_part_in_r²SCAN_eV": -0.65, "final-state_part_in_r²SCAN_eV": -2.68}], "in_r²SCAN": {"bader_charge_without_and_with_the_hole_e": [-0.62, 0.05], "species'_gain_of_bader_electrons_with_the_hole": 0.32, "correction_for_the_hole's_images_already_included_eV": 1.81}}, {"line": "In 3d5/2", "atom": "In2", "which_is": "surface In bonded to 5 O, and to Br of the species", "atoms_like_it_with_itself": 2, "bond_lengths_ang": {"O": [2.13, 2.14, 2.14, 2.18, 2.29], "species Br": [2.81]}, "height_over_the_clean_face's_outermost_heavy_atom_ang": -0.9, "binding_energy_eV": {"r²SCAN": 449.61, "HSE06": 449.61, "PBEsol": 449.53}, "shifts": [{"from": "the substrate's own line", "eV": {"r²SCAN": 0.24, "HSE06": 0.23, "PBEsol": 0.24}, "initial-state_part_in_r²SCAN_eV": 0.14, "final-state_part_in_r²SCAN_eV": 0.1}], "in_r²SCAN": {"bader_charge_without_and_with_the_hole_e": [1.89, 2.3], "range_of_the_like_atoms'_initial-state_shifts_from_this_one_eV": [0.0, 0.08], "correction_for_the_hole's_images_already_included_eV": 1.67}}, {"line": "O 1s", "atom": "O3", "which_is": "surface O bonded to H and 3 In", "atoms_like_it_with_itself": 1, "bond_lengths_ang": {"H": [0.96], "In": [2.28, 2.29, 2.33]}, "height_over_the_clean_face's_outermost_heavy_atom_ang": 0.1, "binding_energy_eV": {"r²SCAN": 537.05, "HSE06": 536.98, "PBEsol": 537.06}, "shifts": [{"from": "the substrate's own line", "eV": {"r²SCAN": 2.11, "HSE06": 2.08, "PBEsol": 1.96}, "initial-state_part_in_r²SCAN_eV": 0.96, "final-state_part_in_r²SCAN_eV": 1.15}], "in_r²SCAN": {"bader_charge_without_and_with_the_hole_e": [-1.32, -0.85], "correction_for_the_hole's_images_already_included_eV": 1.73}}], "agreement_of_the_functionals": {"shifts_whose_sign_they_agree_on": 3, "shifts_whose_sign_they_disagree_on": 0, "their_mean_span": "0.07 eV, or 4% of the shifts' mean size"}, "clean_face's_top_atoms'_binding_energies_in_r²SCAN_eV": ["O bonded to 3 In, 0.0 Å deep: 534.11", "In bonded to 6 O, 0.8 Å deep: 448.85", "In bonded to 6 O, 1.1 Å deep: 449.18", "In bonded to 5 O, 0.9 Å deep: 449.55", "O bonded to 4 In, 1.8 Å deep: 534.76", "O bonded to 3 In, 0.4 Å deep: 534.51", "O bonded to 3 In, 0.5 Å deep: 534.94"], "structure": {"about": "In Å, with z along the outward normal. The atoms with lines are numbered, and the rest of the species and the slab's nearest atoms follow.", "cell_ang": [[14.324, 0.0, 0.0], [-7.162, 12.405, 0.0], [0.0, 0.0, 20.0]], "atoms": ["Br1 0.00 0.00 0.00", "In2 1.79 1.10 -1.86", "O3 3.50 -0.08 -0.88", "H 3.51 -0.18 0.07", "O -0.07 1.67 -2.73", "O 1.65 -0.81 -2.84", "O 1.76 3.17 -1.33", "O 3.54 1.78 -2.98", "In 5.26 0.95 -1.89", "In 3.40 -2.00 -2.20", "O 5.12 -0.94 -3.06", "In -1.96 0.94 -2.01", "O -1.63 -1.27 -2.52", "In 0.14 -2.33 -2.25", "In -0.17 3.79 -1.88", "In 3.66 3.86 -2.07", "O 6.89 -0.14 -1.03", "O 4.96 -3.18 -1.37", "O 5.27 2.89 -1.01"]}, "run_times": ["the ground state of a slab in VASP, in PBEsol and then r²SCAN and then HSE06, with its answer to a field (122 atoms): 3,561 s on 16 vCPUs (AMD EPYC).", "a core hole of a slab in VASP, in PBEsol and then r²SCAN and then HSE06, 3 runs (122 atoms): 2,005 to 3,345 s each on 16 vCPUs (AMD EPYC)."]}